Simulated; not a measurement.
{"formula": "EuV2O6(IO3)", "space_group": "Pbcm", "property": "Bader charges", "method": {"name": "r²SCAN, with Bader's analysis of the density", "program": "our DFT code", "known_error": "In our tests on over 100 crystals, our DFT code's and VASP's mean charges of an element differed by 0.01 e in the median, and by about 0.3 e at most, in perchlorates, where our DFT code's match a calculation with all the electrons."}, "notes": ["Sites are numbered by element in the order of the structure's list, and are given only where an element's atoms differ by 0.05 e or more.", "A Bader charge is not an oxidation state: in a salt it's usually smaller, and in an alloy it also counts how the atoms share the space.", "Our own script averages the atoms' charges, and gives any maximum of the density on a bond between two like atoms of a non-metal or metalloid to those atoms.", "The values leave out spin–orbit coupling.", "The remaining notes are on the crystal's structure and ground state.", "r²SCAN puts Eu's filled 4f levels too high, which narrows the gap of a compound of divalent Eu or closes it, and its volume can be 5% too small. It also binds trivalent Eu too weakly, by about 0.6 eV for each Eu atom beyond its usual error, in our test against measurement.", "Beside the open 4f shell of trivalent Ce, Eu or Yb, the gap in r²SCAN usually opens at the 4f levels, and was 4 to 8 times too narrow in our tests on five oxides.", "r²SCAN can choose the wrong magnetic order, or give one to a crystal that really has none."], "caution": "The crystal's structure or ground state is in some doubt; see the notes after the results.", "values": {"mean_charges_e": {"Eu": 2.25, "V": 2.3, "I": 2.75, "O": -1.07}, "charges_of_unlike_sites_e": {"O1": -1.13, "O2": -0.92, "O3": -0.97, "O4": -1.15, "O5": -1.16, "O6": -1.16, "O7": -0.97}, "mean_basin_volumes_Å3": {"Eu": 14.8, "V": 7.2, "I": 14.8, "O": 15.1}}, "structure": {"cell": {"a": 6.971, "b": 14.329, "c": 7.187}, "sites": [["Eu", "4d", 0.1499, 0.0463, 0.25], ["V", "4c", 0.4642, 0.25, 0], ["V", "4d", 0.1765, 0.7708, 0.25], ["I", "4d", 0.2962, 0.4446, 0.25], ["O", "4c", 0.7422, 0.25, 0], ["O", "4d", 0.0066, 0.6921, 0.25], ["O", "4d", 0.0779, 0.8754, 0.25], ["O", "4d", 0.4721, -0.0012, 0.25], ["O", "4d", 0.4672, 0.7795, 0.25], ["O", "8e", 0.1733, 0.5122, 0.0691], ["O", "8e", 0.3297, 0.1575, 0.0454]], "relaxed_in": "r²SCAN", "starting_structure": "a measured one from the Crystallography Open Database"}, "ground_state": {"method": "r²SCAN", "program": "our DFT code", "energy_above_hull_meV_per_atom": 8, "magnetic_order": "ferromagnetic", "kind_of_order_is_decided_in_this_method": false}, "notes_on_the_results": {"notes": ["The remaining notes are on the crystal's structure and ground state.", "Its Eu has a moment of about 6 μB, which marks it as trivalent, or nearly so. The real trivalent ion has no moment in its ground state, since its orbital moment, which is left out here, cancels its spin. r²SCAN also puts its one empty majority-spin 4f level at or just above the Fermi level, which closes any real gap or makes it far too narrow.", "The magnetic order is undecided, since the lowest states are too close to rank with confidence.", "A distortion to a lower symmetry shifts atoms by up to 0.03 Å, which is averaged out in the structure that is given.", "The ground state's band edges weren't searched for again with spin–orbit coupling, so its gap with that may be too wide."]}, "run_times": {"this_property": ["Our DFT code, r²SCAN single point with Bader charges, with its SCF unconverged (104 atoms, 32 k-points, spin-polarised): 76 min on 16 vCPUs (Intel Xeon).", "Our DFT code, r²SCAN single point with Bader charges (104 atoms, 32 k-points, spin-polarised): 42 min on 32 vCPUs (AMD EPYC).", "Together these used 43 vCPU-hours."]}}